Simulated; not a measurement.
{"formula": "Ag2ScCl5", "space_group": "Cmcm", "property": "refractive index and optical absorption", "method": {"name": "r²SCAN+rVV10 by independent particles, moved to HSE06's gap, without excitons, local fields, phonons or spin–orbit coupling", "program": "dft", "known_error": "In our tests on 54 crystals with direct gaps over 1.2 eV, it missed the refractive index measured below the gap by 3% on average, while Abbe numbers were about a quarter too high, and absorption near the edge was often only half the measured."}, "notes": ["The onsets rest on HSE06's gap, which is too narrow in such halides, and leave out excitons, which lower a real edge and so take back part of that error. In our tests on five, that gap lay from 1.5 eV under the measured edge of absorption to 0.3 above it.", "Coordinates of k are in the reciprocal axes of the conventional cell.", "The remaining notes are on the crystal's structure and ground state.", "r²SCAN+rVV10 puts Cu's and Ag's filled d levels too high, so such a compound's gap is typically 1 to 2 eV too narrow, and can close."], "values": {"refractive_index_at_long_wavelengths": 1.85, "electronic_permittivity": 3.41, "refractive_index_at_589_nm": 1.89, "refractive_index_at_589_nm_by_polarisation": {"along a": 1.88, "along b": 1.88, "along c": 1.91}, "birefringence_at_long_wavelengths": 0.025, "birefringence_at_589_nm": 0.031, "abbe_number": 26, "onset_of_direct_absorption_at_1_per_μm_eV": 4.33, "onset_above_band_gap_eV": 0.27, "onset_of_direct_absorption_at_10_per_μm_eV": 4.51, "direct_absorption_at_589_nm_per_μm": 0, "efficiency_of_an_ideal_solar_cell_0.5_μm_thick_by_direct_absorption_percent": 0.0}, "structure": {"cell": {"a": 4.976, "b": 12.938, "c": 13.052}, "sites": [["Ag", "8f", 0, 0.1522, 0.0531], ["Sc", "4c", 0, 0.8177, 0.25], ["Cl", "4c", 0, 0.2929, 0.25], ["Cl", "8f", 0, 0.0493, 0.6215], ["Cl", "8f", 0, 0.3174, 0.6065]], "relaxed_in": "r²SCAN+rVV10", "starting_structure": "a calculated one from the Alexandria database"}, "ground_state": {"method": "r²SCAN+rVV10", "program": "dft", "energy_above_hull_meV_per_atom": 78, "magnetic_order": "none"}, "notes_on_the_results": {"notes": ["Every transition is moved up by 1.28 eV, which makes the least direct gap 4.33 eV, as in HSE06. The band gap in HSE06 is 4.06 eV, and without phonons nothing is absorbed between the two.", "The transition across r²SCAN+rVV10's least direct gap, at a point near k = (0, 0.44, 0), is weak: its Kane energy 2|p|²/m is 0.01 eV, as a mean over polarisations (0.03 along a, 0.00 along b and 0.00 along c). The first transition at that point whose mean Kane energy is 1 eV or more lies 1.40 eV higher.", "Some polarisation reaches 1 per μm at 4.33 eV, and at 4.43 eV all of them do, a spread of 0.10 eV. By axis, it is first reached at 4.43 eV along a, 4.42 eV along b and 4.33 eV along c.", "Up to 11 eV, the mean ε₂, smoothed by 0.1 eV, has peaks of 2.3 at 4.7 eV, 3.6 at 6.5 eV, 3.0 at 8.0 eV and 3.5 at 9.2 eV."]}, "run_times": {"this_property": ["HSE06 single point with band energies (16 atoms, 24 k-points, bands at 6 k-points): 44 s on 16 vCPUs (Intel Xeon).", "r²SCAN+rVV10 single point with independent-particle optics (16 atoms, 48 k-points, 24-point k-mesh for the optics, 170 bands, k·p interpolation between the k-points): 2.4 min on 4 vCPUs (Intel Xeon).", "r²SCAN+rVV10 single point with independent-particle optics (16 atoms, 48 k-points, 1 k-point for the optics, 43 empty bands): 64 s on 4 vCPUs (Intel Xeon).", "Together these used 26 vCPU-minutes."]}}